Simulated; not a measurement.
{"material": "amorphous Al₇₁Ti₂₉ oxide", "nominal_atomic_percent": {"Al": 26.84, "O": 62.19, "Ti": 10.96}, "how_its_cells_were_made": "The learned potential PET-MAD-S 1.6 cooled 6 melts of about 100 atoms (starting temperature 3000 to 3600 K) at 65 to 79 K/ps, with its pressure corrected to DFT's, to 45% of their starting temperature, and then to 300 K in a few ps. VASP, in r²SCAN+rVV10 without spin, then relaxed each glass's atoms and volume at 0 K. Springs kept the hot anions from pairing. So fast a quench leaves more disorder than a real glass has, and the composition may really crystallise or unmix.", "cells": 6, "density": {"method": "The volume that VASP's r²SCAN+rVV10 gave after the learned potential's quench.", "known_error": "It was 4% from the measured density (root mean square) in 45 oxide glasses and dense films.", "g_per_cm3": 3.46}, "thermal_conductivity": {"method": "Calculated by the harmonic theory of Allen and Feldman, in r²SCAN+rVV10 without spin, by our plane-wave PAW DFT code. That relaxed each cell's atoms again at its volume, to 0.003 eV/Å, and found its force constants by perturbation theory, at 500 eV and Γ. They were interpolated to 4×4×4 wavevectors, with the long-ranged forces of the Born charges. A mode's diffusivity sums its couplings to the others by the heat flux, and we gave that sum's delta function a Gaussian's standard deviation of 1.4 to 1.5 meV, which is four spacings of the lower half of the modes. The modes have Bose–Einstein statistics, and the structure is frozen at every temperature. Anharmonicity, the long free paths of sound waves, any electrons' heat and a film's interfaces are left out.", "known_error": "It usually reads low, and it failed its check on films. For about 55 bulk oxide glasses at room temperature, it gave a median 0.8 of the measured value, and 0.65 to 1.1 for eight in ten. About a quarter of those were measured as diffusivities, which we multiplied by our own heat capacities. For 19 oxide and nitride films the median was 0.8 too, but that range was 0.5 to 1.6, and it predicted the changes between one laboratory's films no better than assuming none. In–Zn and In–Ga–Zn oxides read 0.45 to 0.75, and no oxide of Hf or Zr could be checked. Other temperatures are nearly unchecked, and the cold values can be much lower still, as Si₃N₄'s was at 100 K.", "numerical_tests": "In tests on three to fourteen oxide cells each, other k-points, a higher cutoff or HSE06 moved the value at 300 K by under 2%. Twice the atoms moved Al₂O₃'s by 2%, and SiO₂'s by −1 ± 8%. VASP's force constants, with our own sum, agreed within 3% in two cells.", "cautions": ["Some of these results are doubtful; see the notes after them."], "at_300_k_w_per_m_k": 1.41, "its_standard_error_over_the_cells": 0.03, "by_cell_at_300_k_w_per_m_k": {"1": 1.47, "2": 1.38, "3": 1.38, "4": 1.49, "5": 1.3, "6": 1.45}, "thermal_diffusivity_at_300_k_mm2_per_s": 0.551, "by_temperature_w_per_m_k": {"100 K": 0.547, "150 K": 0.862, "200 K": 1.1, "250 K": 1.28, "300 K": 1.41, "400 K": 1.58, "500 K": 1.68, "600 K": 1.73}, "notes_on_the_results": {"cautions": ["In cells 3, 4, 5 and 6, halving or doubling the Gaussian changes the value at 100 K by 10 to 11%."]}}, "minimum_thermal_conductivity": {"method": "Cahill and Pohl's formula, for comparison, with the speeds of sound from Voigt's averages of VASP's r²SCAN+rVV10 elastic constants. For those a learned potential proposed how the ions follow a strain.", "known_error": "For about 75 oxides and nitrides, the value at 300 K was a median 1.0 times the measured one, and 0.7 to 1.6 for eight in ten. Such cells' Young's moduli average about a fifth under the measured ones, so the speeds are probably a tenth low.", "longitudinal_and_transverse_speeds_km_per_s": [7.72, 4.19], "at_300_k_w_per_m_k": 1.4, "at_high_temperature_w_per_m_k": 1.8}, "thermodynamics": {"method": "Our harmonic sums over the same r²SCAN+rVV10 modes of our DFT code, at constant volume.", "known_error": "They weren't checked against measurements. They leave out anharmonicity, expansion, the glass transition and the configurational entropy.", "heat_capacity_j_per_g_k": {"100 K": 0.219, "150 K": 0.386, "200 K": 0.531, "250 K": 0.649, "300 K": 0.74, "400 K": 0.864, "500 K": 0.939, "600 K": 0.985}, "vibrational_entropy_at_300_k_j_per_k_and_mole_of_atoms": 14.0, "zero_point_energy_mev_per_atom": 86.5}, "vibrations": {"method": "Our sums over the same harmonic r²SCAN+rVV10 modes and Allen–Feldman diffusivities of our DFT code, with the cells pooled. A participation ratio is 1 where all atoms share a mode's energy equally.", "known_error": "They weren't checked against measurements. In four cells of various glasses, VASP's wavenumbers agreed within about 5 cm⁻¹ (root mean square). So small a cell describes the lowest band poorly, and overstates a localised mode's participation ratio.", "columns": ["per cent of the modes", "their mean diffusivity in mm²/s", "per cent of the conductivity at 300 K", "their mean participation ratio at Γ", "per cent of the infrared intensity at Γ, by the Born charges of every cell"], "by_wavenumber_per_cm": {"0 to 100": [2.5, 1.301, 8.8, 0.3, 0.7], "100 to 200": [11.4, 0.716, 21.3, 0.44, 2.7], "200 to 300": [15.6, 0.615, 23.2, 0.49, 7.3], "300 to 400": [15.1, 0.554, 18.2, 0.49, 13.1], "400 to 500": [13.1, 0.486, 11.9, 0.47, 14.7], "500 to 600": [12.4, 0.409, 8.0, 0.44, 20.7], "600 to 700": [10.6, 0.305, 4.2, 0.35, 17.5], "700 to 800": [8.9, 0.273, 2.5, 0.29, 13.3], "800 to 900": [7.2, 0.263, 1.5, 0.23, 7.2], "900 to 1000": [3.0, 0.24, 0.5, 0.1, 2.6], "1000 to 1100": [0.2, 0.12, 0.0, 0.04, 0.4]}}, "dielectric_response": {"method": "Perturbation theory in r²SCAN+rVV10 by our DFT code, on a shifted 2×2×2 mesh, with the ions' part from the harmonic modes at Γ. One soft mode can dominate that part in a cell, so these are medians over every cell.", "known_error": "These weren't themselves checked against measurements. In 356 oxide cells both constants were a median 2% above those of a method in VASP, whose static constant erred by about 25% against measured oxides. That one was 1.6 to 1.8 times too high for five of nine films with much La or Zr, and only 0.4 to 0.6 of the four highest measured constants, those of Nb₂O₅, SrTa₂O₆, LaLuO₃ and a bismuth borate.", "electronic_dielectric_constant": 3.62, "static_dielectric_constant": 13.8, "mean_born_charges_e": {"Al": 2.99, "O": -2.06, "Ti": 4.39}}, "run_times": ["r²SCAN+rVV10 relaxation, perturbation theory with a field and Allen–Feldman sums in our DFT code, 6 runs (98 to 103 atoms): 346 to 537 s each on 16 vCPUs (AMD EPYC)."]}